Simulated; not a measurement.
{"material": "amorphous W₅₈B₃₇Co₅", "nominal_atomic_percent": {"B": 37.0, "Co": 5.0, "W": 58.0}, "how_its_cells_were_made": "The learned potential PET-OMat-S 1.0 cooled 6 melts of about 100 atoms (starting temperature 4500 K) at 120 K/ps, with its pressure corrected to DFT's, to 45% of their starting temperature, and then to 300 K in a few ps. VASP, in r²SCAN at one k-point, with collinear spin from a ferromagnetic start, then relaxed each glass's atoms and volume at 0 K. So fast a quench leaves more disorder than a real glass has, and the composition may really crystallise or unmix.", "cell": "Number 5 of 6. One cell's values scatter about the glass's.", "atoms_in_the_cell": {"B": 37, "Co": 5, "W": 58}, "structure": {"method": "A learned potential's quench, relaxed in r²SCAN by VASP.", "cubic_cell_side_angstrom": 10.653, "positions_angstrom": {"B": [[0.44, 8.77, 10.17], [7.75, 0.38, 9.27], [5.54, 5.56, 0.22], [7.34, 3.03, 2.35], [2.53, 5.65, 10.07], [5.61, 2.25, 5.88], [6.58, 7.33, 3.04], [2.13, 4.25, 2.72], [1.27, 2.05, 7.73], [6.14, 3.34, 8.21], [8.99, 2.08, 2.88], [10.49, 6.07, 7.97], [3.17, 3.42, 7.25], [0.7, 1.27, 6.28], [3.31, 9.9, 5.17], [1.25, 9.66, 2.89], [7.0, 8.54, 5.28], [5.07, 1.49, 4.41], [5.34, 6.03, 3.21], [7.41, 5.87, 6.92], [2.58, 8.84, 1.89], [5.95, 7.85, 9.09], [8.64, 6.6, 8.1], [8.55, 9.03, 1.52], [4.61, 2.15, 0.06], [3.87, 6.56, 6.09], [2.96, 5.03, 6.61], [4.67, 2.69, 7.49], [7.25, 7.83, 1.53], [6.44, 7.11, 10.65], [2.16, 8.3, 8.03], [5.7, 10.51, 1.65], [5.91, 0.99, 0.25], [7.82, 3.39, 8.48], [3.93, 6.26, 0.16], [10.01, 1.31, 1.21], [0.2, 9.21, 4.31]], "Co": [[3.45, 8.47, 6.46], [8.62, 2.04, 9.6], [9.77, 1.92, 4.97], [9.93, 5.76, 1.51], [8.4, 7.6, 6.3]], "W": [[0.38, 2.1, 9.96], [4.88, 7.99, 4.41], [1.56, 0.62, 4.31], [7.47, 9.32, 7.99], [2.19, 8.11, 4.08], [9.65, 5.54, 6.04], [0.2, 8.16, 1.67], [4.19, 4.15, 9.55], [1.47, 4.43, 8.4], [2.62, 8.18, 10.37], [0.5, 2.61, 2.79], [5.86, 3.84, 4.0], [1.56, 10.29, 8.93], [9.7, 10.51, 2.92], [9.91, 3.01, 7.37], [8.89, 9.83, 5.44], [4.38, 9.44, 8.48], [9.34, 4.74, 9.45], [6.93, 9.54, 3.14], [3.95, 10.44, 0.29], [4.29, 4.56, 1.76], [8.82, 4.23, 3.68], [6.55, 9.4, 10.59], [7.76, 0.93, 1.35], [4.81, 7.76, 1.65], [3.37, 5.41, 4.31], [3.9, 10.41, 3.11], [5.59, 1.09, 8.75], [6.62, 3.31, 10.64], [3.19, 1.12, 6.61], [2.22, 6.39, 1.77], [1.34, 3.48, 5.58], [9.2, 3.42, 1.05], [5.64, 10.31, 5.82], [6.99, 6.09, 4.78], [9.9, 0.44, 7.87], [5.16, 4.71, 6.71], [7.63, 1.22, 7.01], [1.5, 6.65, 6.47], [0.57, 6.57, 9.96], [5.34, 1.95, 2.18], [3.29, 2.69, 3.96], [7.19, 5.53, 1.77], [2.95, 1.82, 9.2], [2.76, 2.28, 1.36], [8.9, 7.42, 3.51], [7.34, 1.49, 4.28], [1.13, 9.56, 6.32], [3.68, 6.65, 8.42], [7.63, 3.69, 6.16], [5.84, 7.47, 6.93], [1.24, 4.23, 0.57], [9.47, 10.17, 10.4], [8.7, 7.45, 10.43], [10.17, 8.35, 8.04], [6.72, 5.58, 9.01], [1.32, 0.07, 0.99], [0.52, 5.72, 3.81]]}}, "density": {"method": "The volume that VASP's r²SCAN gave after the learned potential's quench.", "known_error": "Against 31 measured amorphous metals it was 3% high on average, and its root-mean-square error in a change was 9%.", "g_per_cm3": 15.6}}